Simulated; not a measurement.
{"formula": "Zr3Cu4", "space_group": "I4/mmm", "property": "magnetic ground state among collinear orders", "method": {"name": "r²SCAN", "program": "dft", "known_error": "On metals with no moment on V to Ni or in an f shell in our tests, it told rightly whether a magnet has a net moment or is an antiferromagnet in 4 of 7, gave moments to 7 of 18 that have no magnetic order, and made weak magnets' moments several times too large. Its competing phases and elements may have used any of our builds. Put on one zero, their energies agreed within 0.13 meV per atom in nine of ten, but about one magnetic run in fifty ended in another state."}, "notes": ["The moments are spins alone, and a site's is that within a sphere whose radius is about 0.4 of its atom's shortest bond.", "A label such as Zr1 counts that element's sites, in the structure's order."], "caution": "Some of these results are doubtful; see the notes after them.", "values": {"magnetic_order": "ferromagnetic", "kind_of_order_is_decided_in_this_method": false, "net_moment_μB_per_formula_unit": 0.37, "magnetisation_T": 0.038, "site_moments_μB": {"Zr1": 0.19}, "spin_polarisation_at_fermi_level_percent": -7, "list_of_orders": [{"order": "parallel spins", "energy_meV_per_magnetic_atom": 0}, {"order": "spins opposed in all of the Zr1–Zr1 pairs at 10.85 Å", "energy_meV_per_magnetic_atom": 1.0}, {"order": "no moments", "energy_meV_per_magnetic_atom": 23}]}, "structure": {"cell": {"a": 3.298, "c": 21.187}, "sites": [["Zr", "2a", 0, 0, 0], ["Zr", "4e", 0, 0, 0.298], ["Cu", "4e", 0, 0, 0.1284], ["Cu", "4e", 0, 0, 0.4287]], "relaxed_in": "r²SCAN", "starting_structure": "a calculated one from the Alexandria database"}, "ground_state": {"method": "r²SCAN", "program": "dft", "energy_above_hull_meV_per_atom": 54}, "notes_on_the_results": {"notes": ["By their coarse meshes of k-points, the list's energies can be several meV off.", "The polarisation is averaged over about 0.1 eV, and is negative since it favours the minority spin.", "The magnetic order is undecided, since the lowest states are too close to rank with confidence. One of them has opposed spins and no net moment, and the values are for another. DFT often gives a metal weak moments that the real one lacks, so this one's may not be real.", "This is the lowest state found from five collinear starts. The list's distances and energies, per magnetic atom, are from rougher runs with fewer k-points, on the structure relaxed from parallel spins. With the full k-points, and relaxed only where that promised a gain, the best other state lies 0.1 meV per magnetic atom higher. The atoms that count as magnetic here are 1/3 of the Zr."]}}